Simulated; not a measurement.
{"material": "amorphous SiO₂/largely crystalline HfO₂ with an oxide layer of 75% Ga and 25% C", "family": "dipole layers between amorphous silica and largely crystalline hafnia", "design": {"dopant": "C", "codopant": "Ga", "share": 75}, "added_cations_1e14_per_cm2": {"C": 1.81, "Ga": 5.44}, "method": "Learned potentials made this structure. NEP89 quenched the two films, and PET-MAD relaxed them, and then, with every mass set to 25 u, melted the middle of the stack at 5000 K, held it at 3200 K for 4.5 ps, cooled it to 1400 K in 9 ps and then to 100 K, and relaxed it. r²SCAN at 500 eV (PAW, Γ point, dipole correction) then relaxed it for up to 12 steps, towards 0.12 eV/Å. Atoms tagged 0 stayed where the potentials put them, and those tagged 2 moved as one body. The undoped stacks' and crystalline oxides' values were calculated beforehand in the DFT code, with the same PAW files. A threshold shift is the vacuum step of a blank, which is the same stack with a layer of HfO₂, less this stack's. In trials with C alone, no chain of bonds joined the silica to the hafnia in 12 of 16 cells. The shift of such a cell is that of two separate faces with the oxide between them, and not of a bonded gate stack. About half of the carbon was free CO₂.", "check_against_measurements": "This method missed its check: for six elements, differences between mean shifts were 0.32 V off, where 0.25 was allowed and predicting no change gives 0.44. That supports a large change's direction, and not its size. The other quantities are unchecked. No measured shift was compared for C. No measured shift was compared for Ga.", "limits": "There is no silicon channel, gate metal or fixed charge, and the layer was put at the interface by hand. The potentials have no explicit long-range electrostatics. PET-MAD's energies favour large dipoles more than r²SCAN's do, so it probably exaggerates differences between layers. The slab's free faces can set its gap. The melt's height is fixed by an assumed volume for each oxide, which the added thickness mostly repeats.", "note": "This is one small glass. Its step scatters from glass to glass by 0.6 to 1.2 V, depending on the layer, so only the mean of many is a prediction. A state's shares are as the DFT code divides it among the atoms, and another division would give other shares.", "zero_of_the_shifts": "The blank only adds HfO₂ to HfO₂, which should shift nothing, yet its vacuum step lies 0.26 ± 0.05 V from that of the stack with no layer, for an unknown cause. So the zero of these shifts is unsure by about that much, and those from the blank were mostly more negative than the measured ones.", "threshold_shift_of_all_cells_V": {"mean": 0.051, "standard_error": 0.082, "cells": 126, "mean_from_the_stack_with_no_layer": 0.314}, "r2SCAN": {"vacuum_step_hafnia_less_silica_eV": -2.626, "slab_gap_eV": 3.212, "highest_filled_state_shares": {"O": 0.95, "Si": 0.04, "Hf": 0.0, "Ga": 0.01, "C": 0.0}, "lowest_empty_state_shares": {"O": 0.42, "Si": 0.0, "Hf": 0.51, "Ga": 0.06, "C": 0.0}, "threshold_shift_V": 1.35, "largest_force_left_eV_per_angstrom": 0.608, "dopants": {"C": {"effective_coordination_number": 2.98, "oxygen_bond_angstrom": 1.287, "share_of_its_oxygens_on_Si": 0.0, "share_of_its_oxygens_on_Hf": 0.5}, "Ga": {"effective_coordination_number": 4.07, "oxygen_bond_angstrom": 1.862, "share_of_its_oxygens_on_Si": 0.29, "share_of_its_oxygens_on_Hf": 0.52}}, "Si_O_Si_bridges": 44, "oxygens_on_one_Si": 8, "O_O_bonds": 0}, "structure_from_the_learned_potentials": {"cell_angstrom": [10.5, 10.5, 29.0], "elements": "O O O O O O Si O Si Si Si O O O O O Si Si Si O O O O O O Si Si Si O O O Si O O O O Si O O O O Si O O O O Si Si O O Si Si O O Si O O O O O Si Si Si Si O O O Si O O O Si O O Hf O O Hf Hf Hf O O O Hf O O O O Hf O O O Hf O O Hf O O O O Hf O Hf O O Hf O O O O O O Hf Hf Hf O Hf Hf O O O Hf Hf O Hf O O O Hf O Hf O O O O O O O O Hf Hf O O Hf Ga O O O Ga C O Ga O O O Ga C O Ga O Ga O O O O", "tags": "010001100100101110101101100111011110100001101111011100001100000110101010222211121121122122122121222111221222211122111111122211121211212121222211111111111111111111111", "positions_angstrom": [[2.609, 7.785, 8.239], [4.808, 3.315, 15.683], [5.663, 5.964, 8.456], [4.306, 8.141, 6.291], [8.296, 1.01, 6.128], [6.464, 5.807, 11.635], [7.609, 2.146, 13.114], [8.242, 5.737, 7.451], [5.286, 4.387, 8.39], [9.632, 4.403, 10.675], [10.488, 8.053, 6.405], [6.395, 3.799, 7.381], [2.46, 3.65, 9.99], [2.153, 3.563, 5.671], [5.528, 3.892, 9.923], [1.417, 9.766, 9.13], [9.683, 6.132, 13.046], [8.825, 5.439, 5.965], [1.295, 8.178, 9.062], [3.838, 4.085, 7.728], [4.127, 1.538, 9.345], [0.668, 6.783, 13.032], [0.274, 1.742, 5.961], [6.873, 3.116, 12.027], [4.689, 9.814, 12.898], [6.728, 1.001, 6.458], [0.624, 3.317, 6.205], [3.919, 8.686, 13.771], [7.659, 7.148, 9.733], [10.248, 0.384, 10.77], [6.477, 1.127, 8.086], [5.359, 0.507, 9.118], [10.132, 3.289, 15.697], [5.924, 0.196, 10.594], [2.466, 1.379, 11.495], [6.797, 8.0, 7.475], [0.947, 3.738, 9.336], [1.538, 8.068, 5.887], [9.853, 0.628, 8.155], [2.889, 5.972, 6.216], [6.051, 10.086, 6.034], [1.54, 7.852, 12.178], [10.303, 2.971, 10.292], [4.785, 4.361, 5.311], [1.517, 1.696, 9.036], [0.255, 5.215, 9.796], [2.77, 2.03, 10.064], [0.42, 0.509, 9.331], [9.567, 6.902, 5.667], [8.103, 4.455, 10.153], [6.074, 10.068, 12.08], [7.344, 7.178, 11.334], [9.976, 4.324, 5.635], [4.895, 9.647, 8.356], [7.15, 6.618, 8.268], [6.222, 2.207, 5.474], [3.086, 7.752, 12.7], [1.33, 7.646, 10.593], [7.487, 4.775, 5.202], [0.604, 3.731, 7.759], [3.409, 4.463, 6.194], [5.507, 8.925, 7.037], [6.265, 3.812, 5.76], [6.701, 4.318, 10.975], [1.01, 1.015, 13.998], [0.049, 7.833, 8.057], [4.208, 1.366, 16.448], [2.859, 7.511, 6.656], [8.72, 7.114, 12.189], [9.984, 9.557, 6.056], [6.672, 8.565, 11.83], [9.77, 0.587, 6.548], [8.863, 3.56, 21.784], [1.87, 8.811, 21.791], [7.114, 10.224, 22.269], [3.614, 1.165, 23.798], [10.407, 4.759, 20.147], [3.534, 0.448, 18.155], [1.926, 3.029, 19.675], [5.365, 2.312, 23.372], [5.369, 7.406, 17.94], [5.497, 10.208, 18.23], [3.619, 8.856, 23.749], [8.497, 4.32, 15.626], [3.527, 9.964, 20.076], [1.866, 6.089, 21.981], [7.116, 6.415, 23.794], [0.31, 9.921, 20.074], [7.115, 4.974, 22.268], [1.866, 3.561, 21.787], [7.143, 4.755, 20.022], [5.368, 3.558, 21.785], [3.615, 10.224, 22.273], [1.72, 7.014, 18.183], [8.865, 8.809, 21.788], [7.138, 6.085, 18.355], [0.117, 6.415, 23.796], [5.364, 0.837, 21.984], [7.116, 1.166, 23.794], [10.254, 9.113, 15.515], [0.051, 5.945, 18.579], [1.775, 4.484, 18.333], [8.864, 2.312, 23.369], [3.617, 3.607, 23.743], [3.591, 4.568, 20.187], [1.868, 7.56, 23.374], [1.866, 0.839, 21.983], [0.115, 1.167, 23.796], [3.617, 6.413, 23.794], [9.207, 1.893, 13.007], [6.879, 5.523, 16.338], [3.853, 2.161, 19.344], [0.115, 10.226, 22.272], [3.616, 4.974, 22.268], [8.894, 8.546, 19.702], [5.219, 4.735, 18.212], [5.395, 3.405, 19.731], [3.38, 5.85, 18.555], [6.999, 2.177, 19.715], [0.124, 7.416, 20.01], [1.66, 1.263, 18.314], [5.366, 7.561, 23.37], [1.866, 2.312, 23.372], [0.115, 8.857, 23.747], [5.363, 8.672, 19.617], [3.634, 7.353, 19.928], [7.492, 3.0, 14.53], [8.865, 0.836, 21.981], [1.927, 8.49, 19.664], [5.364, 8.809, 21.785], [7.329, 0.672, 18.362], [7.159, 9.993, 20.113], [5.366, 6.086, 21.979], [0.087, 2.253, 20.071], [7.113, 8.858, 23.744], [8.977, 1.939, 18.178], [7.116, 3.608, 23.746], [9.011, 9.995, 18.337], [0.112, 3.608, 23.743], [0.115, 4.976, 22.269], [8.866, 7.561, 23.372], [8.866, 6.088, 21.982], [9.101, 0.558, 15.708], [8.855, 3.352, 19.617], [10.402, 0.807, 18.817], [9.697, 4.712, 12.254], [6.896, 0.669, 12.968], [6.168, 2.22, 17.11], [10.009, 1.836, 14.67], [5.091, 2.289, 16.415], [4.908, 7.947, 14.836], [5.156, 5.02, 16.261], [1.019, 9.33, 12.675], [7.052, 7.498, 19.848], [3.07, 9.058, 17.668], [0.858, 0.746, 12.131], [9.083, 9.742, 15.712], [3.672, 6.062, 16.477], [1.147, 9.74, 14.519], [2.839, 9.259, 14.89], [4.124, 7.958, 16.478], [8.068, 9.125, 15.979], [8.849, 4.648, 17.933], [8.901, 7.121, 18.171], [9.156, 5.791, 14.526]]}, "structure_after_r2SCAN": {"cell_angstrom": [10.5, 10.5, 29.0], "elements": "O O O O O O Si O Si Si Si O O O O O Si Si Si O O O O O O Si Si Si O O O Si O O O O Si O O O O Si O O O O Si Si O O Si Si O O Si O O O O O Si Si Si Si O O O Si O O O Si O O Hf O O Hf Hf Hf O O O Hf O O O O Hf O O O Hf O O Hf O O O O Hf O Hf O O Hf O O O O O O Hf Hf Hf O Hf Hf O O O Hf Hf O Hf O O O Hf O Hf O O O O O O O O Hf Hf O O Hf Ga O O O Ga C O Ga O O O Ga C O Ga O Ga O O O O", "tags": "010001100100101110101101100111011110100001101111011100001100000110101010222211121121122122122121222111221222211122111111122211121211212121222211111111111111111111111", "positions_angstrom": [[2.609, 7.785, 8.239], [4.582, 2.986, 15.446], [5.663, 5.964, 8.456], [4.306, 8.141, 6.291], [8.296, 1.01, 6.128], [6.4, 5.774, 11.646], [7.409, 2.044, 13.101], [8.242, 5.737, 7.451], [5.286, 4.387, 8.39], [9.52, 4.317, 10.669], [10.488, 8.053, 6.405], [6.395, 3.799, 7.381], [2.386, 3.648, 9.939], [2.153, 3.563, 5.671], [5.436, 3.89, 9.932], [1.366, 9.686, 9.289], [9.554, 6.087, 13.021], [8.825, 5.439, 5.965], [1.286, 8.121, 9.061], [3.838, 4.085, 7.728], [4.147, 1.617, 9.177], [0.569, 6.681, 13.0], [0.274, 1.742, 5.961], [6.669, 3.081, 12.083], [4.45, 9.712, 12.797], [6.728, 1.001, 6.458], [0.624, 3.317, 6.205], [3.722, 8.558, 13.674], [7.64, 7.108, 9.747], [10.294, 0.448, 10.786], [6.477, 1.127, 8.086], [5.335, 0.526, 9.079], [10.182, 3.393, 15.284], [5.791, 0.208, 10.591], [2.661, 1.338, 11.369], [6.797, 8.0, 7.475], [0.872, 3.814, 9.335], [1.538, 8.068, 5.887], [9.853, 0.628, 8.155], [2.889, 5.972, 6.216], [6.051, 10.086, 6.034], [1.494, 7.642, 12.085], [10.285, 2.946, 10.257], [4.785, 4.361, 5.311], [1.562, 1.585, 8.961], [0.096, 5.218, 9.811], [2.79, 2.044, 9.929], [0.418, 0.485, 9.319], [9.567, 6.902, 5.667], [7.992, 4.331, 10.17], [5.877, 10.012, 12.045], [7.249, 7.158, 11.323], [9.976, 4.324, 5.635], [4.895, 9.647, 8.356], [7.15, 6.618, 8.268], [6.222, 2.207, 5.474], [3.029, 7.515, 12.61], [1.324, 7.42, 10.514], [7.487, 4.775, 5.202], [0.604, 3.731, 7.759], [3.409, 4.463, 6.194], [5.507, 8.925, 7.037], [6.265, 3.812, 5.76], [6.593, 4.271, 11.004], [1.017, 0.871, 13.764], [0.049, 7.833, 8.057], [3.985, 1.006, 16.142], [2.859, 7.511, 6.656], [8.624, 7.11, 12.185], [9.984, 9.557, 6.056], [6.529, 8.531, 11.8], [9.77, 0.587, 6.548], [8.704, 3.143, 21.482], [1.711, 8.394, 21.489], [6.954, 9.807, 21.968], [3.454, 0.748, 23.497], [10.236, 4.357, 19.846], [3.384, 0.087, 17.882], [1.749, 2.641, 19.382], [5.206, 1.895, 23.07], [5.147, 7.02, 17.725], [5.318, 9.797, 17.902], [3.46, 8.439, 23.448], [8.429, 4.181, 15.47], [3.395, 9.584, 19.8], [1.708, 5.672, 21.68], [6.957, 5.998, 23.492], [0.191, 9.53, 19.816], [6.956, 4.557, 21.966], [1.707, 3.144, 21.485], [6.972, 4.345, 19.737], [5.209, 3.141, 21.484], [3.456, 9.807, 21.971], [1.547, 6.614, 17.906], [8.706, 8.392, 21.486], [6.922, 5.707, 18.113], [-0.042, 5.998, 23.494], [5.205, 0.42, 21.682], [6.957, 0.749, 23.492], [9.656, 9.107, 15.016], [-0.102, 5.549, 18.293], [1.61, 4.093, 18.053], [8.705, 1.895, 23.068], [3.458, 3.19, 23.442], [3.443, 4.17, 19.888], [1.708, 7.143, 23.072], [1.707, 0.422, 21.681], [-0.044, 0.75, 23.495], [3.458, 5.996, 23.493], [8.983, 1.822, 12.87], [6.678, 5.288, 16.066], [3.657, 1.76, 19.098], [-0.044, 9.809, 21.97], [3.457, 4.557, 21.966], [8.727, 8.128, 19.418], [5.056, 4.385, 17.928], [5.26, 2.965, 19.382], [3.226, 5.474, 18.298], [6.836, 1.756, 19.405], [-0.042, 7.008, 19.721], [1.497, 0.886, 18.036], [5.207, 7.144, 23.068], [1.706, 1.895, 23.07], [-0.044, 8.44, 23.446], [5.196, 8.305, 19.343], [3.445, 6.968, 19.677], [7.346, 2.812, 14.554], [8.706, 0.419, 21.68], [1.756, 8.111, 19.37], [5.205, 8.392, 21.483], [7.183, 0.228, 17.939], [6.993, 9.576, 19.772], [5.207, 5.669, 21.678], [-0.08, 1.859, 19.791], [6.954, 8.44, 23.442], [8.8, 1.537, 17.919], [6.956, 3.191, 23.444], [8.925, 9.584, 18.11], [-0.046, 3.191, 23.441], [-0.044, 4.559, 21.967], [8.707, 7.144, 23.071], [8.707, 5.671, 21.68], [9.583, 0.725, 15.622], [8.657, 2.926, 19.33], [10.251, 0.42, 18.544], [9.555, 4.651, 12.251], [6.661, 0.588, 12.996], [5.817, 1.943, 17.019], [10.112, 1.931, 14.28], [4.823, 1.967, 16.193], [4.745, 7.895, 14.749], [4.987, 4.69, 15.976], [1.007, 9.162, 12.482], [6.878, 7.093, 19.589], [2.811, 8.698, 17.46], [1.16, 0.52, 11.932], [8.961, 10.117, 15.528], [3.502, 5.739, 16.198], [0.842, 9.591, 14.312], [2.521, 9.012, 14.732], [3.888, 7.627, 16.303], [7.771, 10.002, 15.966], [8.664, 4.257, 17.647], [8.717, 6.724, 17.886], [9.012, 5.787, 14.499]]}, "run_times": ["melt and quench of 2 cells with the learned potential PET-MAD, 64 runs (165 atoms): 2,053 to 5,381 s each on 4 vCPUs (AMD EPYC, Intel Xeon).", "r²SCAN relaxation, 126 runs (165 atoms): 139 to 1,157 s each on 16 vCPUs (AMD EPYC, Intel Xeon).", "HSE06 single point, 4 runs (165 atoms): 400 to 751 s each on 16 vCPUs (AMD EPYC, Intel Xeon)."]}